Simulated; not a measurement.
{"title": "Electromigration: the electrons' wind on dissolved Ag as it jumps into a vacancy of Rh", "method": "Plane-wave PAW DFT, at 570 eV with a Fermi–Dirac smearing of 0.1 eV and no spin–orbit coupling, in a cell of 64 sites at the cold lattice. r²SCAN relaxed this named jump's ends, from shaken starts, and its path, by a nudged elastic band of five images, and searched its start and top for lower electronic states. Other routes through the crystal weren't searched here. On a spline through that band, and with no further relaxation, 9 images (half of them by symmetry) gave self-consistent Hamiltonians on 5×5×5 k-points, which the program projected on s, p and d orbitals on 2×2×2. The highest energy is that of a parabola through the top three. The wind is from our own script, and not from that program. It sets each Hamiltonian into the infinite crystal, solves for the scattered waves at the Fermi level (broadened by 0.06 eV) to all orders, fills them as a current would with one relaxation time for all, and sums their work on the atom and its yielding neighbours. Between images it interpolates the Hamiltonians by a cubic, and takes more points of that wherever the force peaks. PBEsol, RPBE and LAK take the same path, scaled to each one's own volume of the crystal, and start from the same spin state. This is a jump in the bulk, whereas atoms in a thin line mostly move along its boundaries and faces. LAK's energies aren't given.", "our tests": "From cells of 64 sites to ones of 108 or 125, r²SCAN's K changed by 1 to 11% for the own atoms of Al, Cu and Mo, by 9 µΩ·cm (over half of a value near zero) for Rh's, and by 40% for Ni in NiAl. From about 100 sites to twice as many, it changed by 7% for that jump and by 4% for one of Al in CuAl2. Twice as many images changed it by 2% or less for Mn in Cu and Nb in Al3Nb, by 3 and 12 µΩ·cm (17% and nearly all, of values near zero) for Ir in IrAl and Rh in RhSi, and by 6 to 48% for Co in Cu, Rh, Ir, W and Co2Si, whose electronic state seems to switch on the way. A band of 11 images changed it by at most 5% in five crooked jumps, and twice the broadening raised Mo's by 11%. On unrelaxed jumps in PBEsol, a rough second route through the program's own linear response gave the force at the top within about 15% in Cu and Al and 35% in Mo. The single relaxation time is untested, and matters most where electrons and holes nearly cancel.", "lab check": "This method missed its lab check. Against 14 firmly measured effective charges times resistivities, nearly all in noble or simple metals, the main method had the wrong sign in 1 (sodium, whose cold cell distorted), and erred by a factor of 1.7 on average, with a wrong sign counted as tenfold. Against 14 less certain ones it had the wrong sign in 4, and the factor was 3.3. In transition metals its sign was wrong in 3 of 4. Most measurements include the direct force, and laboratories differ severalfold. We found none for Ru, Mo, Rh, Ir, W or a compound.", "host": {"formula": "Rh", "structure": "fcc", "space group": "Fm-3m (225)", "a, b and c in r²SCAN, Å": [3.802, 3.802, 3.802]}, "jump": {"sites": "from the Rh site to another", "length, Å": 2.69, "in units of a, b and c": [0.0, 0.5, 0.5]}, "result": {"about": "K is the current's work over the whole jump, divided by the jump's length, the charge e and the current density. It's negative where the atom is pushed along the electrons' flow, towards the anode, and K over the metal's resistivity is the wind's part of this jump's effective charge Z*. The field's direct force isn't in it. An element's measured Z* combines all the jumps that carry it through the crystal, and a solute's also has the flow of vacancies around it.", "the wind's coefficient K, in µΩ·cm, for a current along the jump": {"r²SCAN": 0, "PBEsol": -1, "RPBE": 0, "LAK": 1}, "K with the Fermi level 0.05 eV lower and higher, in r²SCAN": [1, 0], "direction": "The direction is uncertain, as a value lies within 20 µΩ·cm of zero or changes sign with the Fermi level. K's real sign may be the opposite, since this method often had the wrong sign against the few, uncertain measurements in transition metals.", "the size of its mean force at 10 MA/cm², in r²SCAN, eV/µm": 0.0, "the highest energy over the start, with no current, eV": {"r²SCAN": 0.94, "PBEsol": 1.06, "RPBE": 0.86}, "rates": {"about": "The common logarithm of (kT/h) exp(−E/kT), per second, for this jump once the vacancy is there, with the highest energy as E. The prefactor is assumed, so it may be a power of ten or two off. In our tests, larger cells changed such barriers by up to 7%, or by up to about 2.5 powers of ten at 105 °C.", "105 °C": {"r²SCAN": 0.4, "PBEsol": -1.2, "RPBE": 1.4}, "400 °C": {"r²SCAN": 6.1, "PBEsol": 5.2, "RPBE": 6.7}}}, "along the path, in r²SCAN": {"the atom's progress along the jump at each image, Å": [0.13, 0.4, 0.7, 1.02, 1.34, 1.67, 1.99, 2.29, 2.56], "energy at each image, eV": [0.0, 0.15, 0.5, 0.82, 0.94, 0.82, 0.5, 0.15, 0.0], "K in each stretch between images, µΩ·cm": [-35, -1, 14, 18, 18, 14, -1, -35], "its nearest atoms in r²SCAN, Å": {"at the start": ["4 Rh at 2.69", "2 Rh at 2.73", "4 Rh at 2.78", "1 Rh at 2.84"], "at the top": ["4 Rh at 2.53", "4 Rh at 2.97"]}, "the whole defect's resistivity, µΩ·cm per at.%": {"by our script, with Ziman's formula, along the jump": {"at the start": 4.43, "at the middle image": 5.2}, "at the start, as a mean over directions": {"by that formula": 4.87, "by the program's own solver, in r²SCAN": 4.75}}}, "series": ["The electrons' wind on dissolved Ag in conductors for wiring", "The electrons' wind on atoms that jump 2.69 Å into a vacancy of Rh"], "structures, in r²SCAN": {"crystal": {"primitive vectors, Å": [[0.0, 1.9011, 1.9011], [1.9011, 0.0, 1.9011], [1.9011, 1.9011, 0.0]], "atoms, Å": ["Rh 0 0 0"], "supercell, in primitive vectors": [[4, 0, 0], [0, 4, 0], [0, 0, 4]]}, "the jump's two sites, Å": [[0.0, 0.0, 0.0], [0.0, 1.9011, 1.9011]], "the atom and its nearest at the start, from its first site": ["Ag 0 0.094 0.094", "Rh 1.957 1.944 -0.001", "Rh 1.957 0 1.944", "Rh -1.956 0 1.945", "Rh -1.957 1.945 0", "Rh 0 -1.914 1.938", "Rh 0 1.938 -1.914", "Rh -1.915 -1.914 0.003", "Rh -1.915 0.003 -1.914", "Rh 1.915 0.002 -1.915", "Rh 1.915 -1.915 0.002", "Rh 0 -1.918 -1.917", "Rh 0 0.013 3.776", "Rh 0 3.776 0.013", "Rh -3.793 0 0", "Rh 3.793 0 -0.001", "Rh 0 0.001 -3.788", "Rh 0 -3.788 0.001"], "the atom and its nearest at the top, from its first site": ["Ag 0 0.95 0.95", "Rh 2.089 1.965 -0.065", "Rh 2.089 -0.064 1.965", "Rh -2.089 -0.064 1.966", "Rh -2.089 1.966 -0.063", "Rh 0 -1.86 1.9", "Rh 0 3.761 0.001", "Rh 0 1.901 -1.861", "Rh 0 0.001 3.762", "Rh -1.878 -1.86 0.011", "Rh -1.878 0.011 -1.86", "Rh 1.878 3.761 1.89", "Rh 1.878 1.89 3.761", "Rh -1.879 1.89 3.762", "Rh -1.878 3.762 1.89", "Rh 1.879 0.011 -1.86", "Rh 1.879 -1.861 0.011", "Rh 0 3.763 3.762", "Rh 0 -1.862 -1.861"]}, "run_times": ["r²SCAN relaxation of the perfect crystal (1 atoms): 4 s on 8 vCPUs (AMD EPYC).", "r²SCAN relaxations and nudged elastic band in the DFT code (63 atoms): 3,439 s on 16 vCPUs (AMD EPYC).", "r²SCAN single points along a jump, with their models in local orbitals, in the DFT code (63 atoms): 889 s on 16 vCPUs (AMD EPYC).", "PBEsol stresses of the perfect crystal, for its volume, in the DFT code (1 atoms): 6 s on 8 vCPUs (AMD EPYC).", "PBEsol single points along a jump, with their models in local orbitals, in the DFT code (63 atoms): 602 s on 16 vCPUs (AMD EPYC).", "RPBE stresses of the perfect crystal, for its volume, in the DFT code (1 atoms): 6 s on 8 vCPUs (AMD EPYC).", "RPBE single points along a jump, with their models in local orbitals, in the DFT code (63 atoms): 2,033 s on 16 vCPUs (Intel Xeon).", "LAK stresses of the perfect crystal, for its volume, in the DFT code (1 atoms): 7 s on 8 vCPUs (AMD EPYC).", "LAK single points along a jump, with their models in local orbitals, in the DFT code (63 atoms): 667 s on 16 vCPUs (AMD EPYC).", "r²SCAN residual resistivity in the DFT code (63 atoms): 209 s on 16 vCPUs (AMD EPYC)."]}